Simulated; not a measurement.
{"formula": "Zr3Sn", "space_group": "Pm-3n", "property": "relaxed structure and formation energy", "method": {"name": "r²SCAN", "program": "dft", "known_error": "On alloys and other crystals with few anions or none in our tests, it missed measured formation enthalpies by 0.05 eV per atom and volumes by 1.5% on average. Its competing phases and elements may have used one too. Put on one zero, their energies agreed within 0.13 meV per atom in nine of ten, but about one magnetic run in fifty ended in another state."}, "notes": ["A learned potential took the relaxation's first steps, and DFT finished it. No distortion of lower symmetry was looked for, except any that an order of spins or orbitals brings, so the crystal may be unstable against one.", "The values with spin–orbit coupling rest on a further run, with no atom moved and the spins started along c. All the others leave it out.", "The hull is built from a list of measured and predicted phases of these elements, in the same method. Most of those were relaxed by a learned potential and then loosely by DFT, which in a few left the potential's cell as it was.", "In our tests the cohesive energies of 22 transition metals missed by 0.4 eV per atom on average, and a compound carries its elements' errors in proportion.", "The states at the Fermi level are averaged over about 0.1 eV.", "The formation energy is relative to ω-Zr (lower in r²SCAN than its usual form) and grey Sn.", "r²SCAN puts grey tin, the reference for Sn, about 0.1 eV per atom too far below white tin, the metal (against the real difference in Mehl et al., arXiv:2010.07168). So a metal's formation energy can be about 0.1 eV too high for each Sn atom, as our fit to measured intermetallics also finds, with a wide scatter. That changes its energy above the hull only where elemental Sn is a competing phase."], "caution": "Some of these results are doubtful; see the notes after them.", "values": {"formation_energy_eV_per_atom": -0.398, "energy_above_hull_meV_per_atom": 24, "cohesive_energy_eV_per_atom": 5.48, "band_gap_eV": 0.0, "states_at_fermi_level_per_eV_per_atom": 1.0, "unenhanced_sommerfeld_coefficient_mJ_per_K2_per_mol_of_atoms": 2.35, "density_g_per_cm3": 7.28, "volume_Å3_per_atom": 22.39, "magnetic_order": "ferromagnetic", "kind_of_order_is_decided_in_this_method": true, "net_moment_μB_per_formula_unit": 1.0, "formation_energy_with_spin_orbit_eV_per_atom": -0.399, "band_gap_with_spin_orbit_eV": 0.0, "dimensions_of_bonding": 3, "is_polar": false, "nearest_neighbours_Å": {"Zr–Zr": 2.82, "Zr–Sn": 3.15}, "neighbours": {"Zr": "10 Zr (2 at 2.82 and 8 at 3.45 Å) and 4 Sn at 3.15 Å", "Sn": "12 Zr at 3.15 Å [icosahedron]"}, "lowest_mixture_of_other_formulas": [{"formula": "Zr5Sn3", "space_group": "P6_3/mcm", "share_of_atoms": 0.667, "formation_energy_eV_per_atom": -0.633, "structure_is_from": "the Materials Project"}, {"formula": "Zr", "share_of_atoms": 0.333}], "energy_above_that_mixture_meV_per_atom": 24}, "measured": ["Measured: band gap 0 eV (A15, a metal, no gap).", "Measured: volume 22.31 Å³/atom (diffraction)."], "structure": {"cell": {"a": 5.637}, "sites": [["Zr", "6c", 0.25, 0, 0.5], ["Sn", "2a", 0, 0, 0]], "relaxed_in": "r²SCAN", "before_relaxation": {"source": "a calculated one from the Materials Project", "space_group": "Pm-3n", "cell": {"a": 5.639}, "sites": [["Zr", "6c", 0.25, 0, 0.5], ["Sn", "2a", 0, 0, 0]]}}, "notes_on_the_results": {"notes": ["Another structure of this formula, one built by analogy with a form of Hf₃Sn, in space group Pm-3m, lies 6 meV per atom above the crystal.", "The relaxed crystal is itself among the listed phases, one from the Materials Project, and the Materials Project or the COD lists a sample in its space group.", "DFT often gives a metal weak moments that the real one lacks, so this one's may not be real.", "Its states at the Fermi level have no value with spin–orbit coupling, since the ground state and the further runs with it and without it don't all have the same net moment, which may or may not be the coupling's doing."]}, "run_times": {"relaxation_and_ground_state": ["r²SCAN single point, 7 runs (8 atoms): from 8 s (256 k-points, light settings) to 47 s (256 k-points, spin-polarised, light settings) on 4 vCPUs, summing to 2.3 min.", "r²SCAN single point, 3 runs (16 atoms, 128 k-points, spin-polarised, light settings): 10 to 18 s each on 16 vCPUs (AMD EPYC), summing to 43 s.", "r²SCAN relaxation (8 atoms, 256 k-points, spin-polarised, 4 steps): 9 s on 16 vCPUs (AMD EPYC).", "r²SCAN single point with band energies, 2 runs (8 atoms, 500 k-points, bands at 68 k-points, spin-polarised): 11 to 13 s each on 16 vCPUs (AMD EPYC).", "r²SCAN single point with density of states (8 atoms, 5×5×5 k-mesh, 10×10×10 k-mesh for the density of states, spin-polarised): 31 s on 4 vCPUs (Intel Xeon).", "r²SCAN+SOC single point with density of states (8 atoms, 5×5×5 k-mesh, 10×10×10 k-mesh for the density of states): 73 s on 16 vCPUs (AMD EPYC).", "Together these used 51 vCPU-minutes."]}}